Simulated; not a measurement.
{"formula": "GeO2", "space_group": "C2/c", "property": "band gap under pressure", "method": {"name": "r²SCAN, from cells of slightly less and more volume with the shape and atoms relaxed, at 0 K", "program": "dft", "known_error": "In our tests of r²SCAN on nine mostly stiff crystals without moments, the gap's dE/d ln V was on average 1.0 eV from the measured one and its dE/dP 7 meV per GPa, though a soft crystal's error per GPa can be many times that."}, "notes": ["The remaining notes are on the crystal's structure and ground state.", "The gap in r²SCAN is typically 20 to 30% too narrow, by our tests."], "caution": "Some of these results are doubtful; see the notes after them.", "values": {"gap_slope_with_pressure_meV_per_GPa": 64.1, "gap_slope_with_log_volume_eV": -1.02, "least_direct_gap_slope_with_log_volume_eV": -0.86, "hydrostatic_bulk_modulus_GPa": 15.9}, "measured": ["Measured on GeO2 (rutile type, P42/mnm): bulk modulus 265 GPa (K' fixed at 4, high-pressure X-ray diffraction).", "Measured on GeO2 (rutile, P42/mnm): bulk modulus 265 GPa (single crystal, isothermal, K' assumed 4, diamond anvil cell XRD).", "Measured on GeO2 (amorphous): bulk modulus 23 GPa."], "structure": {"cell": {"a": 11.933, "b": 8.249, "c": 5.044, "beta": 112.31}, "sites": [["Ge", "8f", 0.1391, 0.1152, 0.8149], ["O", "4c", 0.25, 0.25, 0], ["O", "4e", 0, 0.7911, 0.25], ["O", "8f", 0.1525, 0.0711, 0.4895]], "relaxed_in": "r²SCAN", "starting_structure": "a calculated one from the Alexandria database"}, "ground_state": {"method": "r²SCAN", "program": "dft", "energy_above_hull_meV_per_atom": 114, "band_gap_eV": 4.33, "magnetic_order": "none"}, "notes_on_the_results": {"notes": ["With 2% less and more volume (steps of 0.02 in ln V), and the shape and atoms relaxed, the pressure changes by +0.30 and −0.33 GPa, which is a bulk modulus of 15.9 GPa. Each 1% of volume changes a by −0.07%, b by 0.73% and c by 0.41%, and the angles too.", "The r²SCAN gap changes by +17 meV when squeezed and by −24 meV when stretched, so dE/d ln V is −1.02 eV and dE/dP is 64.1 meV per GPa.", "The least direct gap changes by +14 meV when squeezed and by −21 meV when stretched, so its dE/d ln V is −0.86 eV and its dE/dP is 54.2 meV per GPa.", "A slope of under 1 eV in the volume is within the method's error, so even its sign is unsure.", "The remaining notes are on the crystal's structure and ground state.", "The crystal lies 114 meV per atom above another structure of this formula, one from the Materials Project in space group P4_2/mnm."]}, "run_times": {"this_property": ["r²SCAN relaxation in a fixed cell, 7 runs (12 atoms, 168 k-points): from 8 s (2 steps) to 31 s (4 steps) on 16 vCPUs, summing to 2.1 min.", "r²SCAN single point with band energies, 3 runs (12 atoms, bands at 51 k-points): from 15 s to 23 s (both of those: 36 k-points) on 4 vCPUs (Intel Xeon), summing to 54 s.", "Together these used 37 vCPU-minutes."]}}